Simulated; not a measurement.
{"defect": "a vacancy of Ti", "place": "4.3 Å inside the electrode from interface 1", "stack": "monoclinic ZrO₂(010) between TiN(001) electrodes with 5.5 more O per nm²", "series": ["A vacancy of Ti, in a stack of monoclinic ZrO₂(010) between TiN(001) electrodes with 5.5 more O per nm², by its depth"], "model": "The clean cell has 300 atoms and an area of 108 Å², with sides of 10.7 and 10.8 Å. It repeats the electrode and the oxide with no vacuum, so it's a shorted capacitor with two interfaces, whose outer planes of metal are 22.0 Å apart. The electrode is 5 atomic planes of rock-salt TiN(001). It's strained by +3.3% and −2.3% in the plane, to fit the oxide, which has r²SCAN's lattice. The oxide has 6 O atoms beyond its formula for each interface. From interface 1 to 2, its planes of 8 cations have 14, 16, 16, 16, 16, 16, 16 and 14 O atoms before, between and after them. The learned potential PET-MAD annealed its faces from 2200 K, with springs that kept the electrode whole and the layers from mixing. r²SCAN took the lowest of 3 such stacks, tried 14 local disturbances on it (none of the last round lowered it by over 0.06 eV), and relaxed its atoms and period. It is one model, and a real interface has many structures.", "method": "Plane-wave PAW DFT, with waves that fade out about a cutoff of 510 eV and end at 561, a shifted 2×2×1 k-mesh and 0.2 eV of Gaussian smearing, extrapolated to none. The meta-GGA r²SCAN relaxed all the atoms. The screened hybrid HSE06, the meta-GGA LAK and the GGA PBEsol are single points on its structures. Each functional's last run had a search for lower electronic states, and a free spin unless a note says otherwise. A hybrid gives the oxide the widest gap of these, and is the least suited to the metal. The learned potential PET-MAD relaxed 19 starts at this site. r²SCAN relaxed 1 of the resulting forms. Before r²SCAN's lowest form was chosen, another learned potential relaxed 64 distortions of the best so far, which gave no new form to try. The lattice is the clean stack's. Every formation energy includes r²SCAN's step to a 4×4×1 mesh, which is −0.08 eV. The oxide's band edges are its bulk's in the same functional, lined up by the potential at its inner atoms. The cell is neutral, so any charge on the defect comes from the electrodes, whose Fermi level sets it. Every value is for this cell's 9.2 × 10¹³ defects per cm², with no correction to a lone defect. Inside the oxide that density favours smaller charges, lowers a positive defect's levels and raises a negative one's. No value has vibrations or temperature.", "known_errors": "Against 10 measured barriers for electrons, in stacks with stoichiometric interfaces, HSE06 was 1.34 eV off on average (42% of their size), mostly too low. That failed our check, as it did no better between like cases than predicting no change. Against 8 measured barriers for electrons, in stacks with oxidised interfaces, HSE06 was 0.80 eV off on average (25% of their size), mostly too low. That failed our check, as it did no better between like cases than predicting no change. A defect's shift of the barrier had the measured sign in 9 of 9 cases in HSE06, as a median over sites, though 7 of those medians were under 0.1 eV. No formation energy or size of a shift was checked. Where this model's barriers differ from a real gate's, a defect inside the oxide can take another charge there, and its energy differs by about its charge times that. In r²SCAN, doubling the cell's area (at one k-point) lowered the formation energies of charged defects inside the oxide by 0.07 to 0.21 eV in HfO₂ (four cases, averaging 3.5% of their mean size) and by 0.4 to 0.5 eV in SiO₂ (three, 23%). It moved two in amorphous Al₂O₃ by −0.1 and +0.7 eV, the second of which had rebuilt the small cell's glass, and two at an interface by up to 0.06 eV. A harder search, from other random starts, agreed within 0.02 eV in 22 of 23 sampled cases, and lowered one O vacancy in a glass by 1.4 eV (23%). Both used only PET-MAD. Further starts from another learned potential lowered 5 of 50 cases by over 0.1 eV, by a median of 0.4 eV (19%) and up to 4.8, and the method says whether this case had those. No search annealed, so a lower form can still be missed, above all in a glass.", "conventions": "A formation energy exchanges atoms with hcp Ti. A solid element has its r²SCAN structure and no spin, and a hybrid's energy for a metal is a doubtful zero. Edges and peaks count from the Fermi level, and the near atoms' places from the defect, with z rising through the oxide from interface 1 to 2. The barrier runs from the Fermi level to the oxide's conduction edge. The bands' shift fades towards a far electrode because the two are shorted. The barrier's shift follows that of the bands back to the nearer interface, and a positive one raises the electrode's effective work function.", "the_site_in_the_clean_stack_in_r²SCAN": [{"atom": "Ti63", "bonds_angstrom": ["N 2.11", "N 2.12", "N 2.13", "N 2.14", "N 2.14", "N 2.16"], "bader_charge": 1.81}], "formation_energy_eV": {"HSE06": 3.19, "LAK": 2.64, "r²SCAN": 3.36, "PBEsol": 3.95}, "electron_barrier_of_the_clean_interface_eV": {"HSE06": 1.68, "LAK": 1.42, "r²SCAN": 1.39, "PBEsol": 1.18}, "shift_of_that_barrier_eV": {"HSE06": 0.02, "LAK": 0.02, "r²SCAN": 0.02, "PBEsol": 0.02}, "agreement_of_the_functionals": {"formation_energy": "the same sign in all, with a spread of 1.31 eV, or 40% of its mean size", "shift_of_the_barrier": "within 0.02 eV of zero in all, with a spread of 0.00 eV"}, "relaxed_structure": {"r²SCAN": {"bonds_angstrom": {"N58": {"Ti43": 2.05, "Ti91": 2.07, "Ti70": 2.08, "Ti57": 2.09, "Ti62": 2.12}, "N52": {"Ti37": 2.06, "Ti85": 2.06, "Ti55": 2.07, "Ti56": 2.1, "Ti64": 2.13}, "N31": {"Ti37": 2.04, "Ti43": 2.05, "Ti36": 2.1, "Ti44": 2.1, "Ti15": 2.13}, "N59": {"Ti70": 2.06, "Ti44": 2.07, "Ti92": 2.07, "Ti71": 2.09, "Ti64": 2.1}, "N79": {"Ti85": 2.07, "Ti91": 2.08, "Ti92": 2.09, "Ti84": 2.11, "Ti111": 2.13}, "N51": {"Ti55": 2.05, "Ti36": 2.06, "Ti84": 2.07, "Ti62": 2.1, "Ti72": 2.11}}, "distances_across_the_vacancy_angstrom": {"N52–N51": {"now": 3.0, "clean": 2.92}, "N58–N59": {"now": 3.0, "clean": 2.93}, "N58–N31": {"now": 3.07, "clean": 2.99}, "N52–N79": {"now": 3.11, "clean": 3.0}, "N52–N31": {"now": 3.12, "clean": 3.02}, "N31–N59": {"now": 3.13, "clean": 3.02}}, "largest_move_of_a_host_atom_angstrom": {"within 5 Å": 0.1, "beyond": 0.05}, "near_atoms_angstrom": {"N58": [2.13, -0.44, -0.02], "N52": [-2.14, 0.48, 0.0], "N31": [0.01, -0.01, -2.2], "N79": [-0.01, 0.0, 2.22], "N59": [-0.3, -2.2, 0.0], "N51": [0.3, 2.23, -0.01], "Ti64": [-2.33, -1.63, 0.0], "Ti62": [2.32, 1.67, 0.01], "Ti37": [-1.98, 0.41, -2.04], "Ti91": [2.02, -0.41, 2.05], "Ti43": [2.02, -0.4, -2.06], "Ti85": [-2.02, 0.46, 2.06], "Ti36": [0.32, 2.06, -2.05], "Ti92": [-0.29, -2.07, 2.07], "Ti44": [-0.3, -2.08, -2.06], "Ti84": [0.28, 2.08, 2.06], "Ti70": [1.74, -2.49, -0.04], "Ti55": [-1.73, 2.51, -0.05], "Ti57": [4.18, -0.83, -0.04], "Ti56": [-4.2, 0.91, -0.03], "Ti71": [-0.62, -4.27, 0.0], "Ti15": [-0.01, -0.18, -4.33], "Ti111": [0.03, -0.08, 4.35], "Ti72": [0.63, 4.32, 0.0]}}}, "electrons": {"HSE06": {"oxide_edges_nearest_the_defect_in_the_clean_stack_eV": {"valence": -3.53, "conduction": 1.68}, "bader_charges": {"N58": -1.75, "N52": -1.75, "N31": -1.72, "N59": -1.75, "N79": -1.71, "N51": -1.75}, "their_changes_from_the_clean_stack": {"N58": 0.14, "N52": 0.15, "N31": 0.12, "N59": 0.15, "N79": 0.12, "N51": 0.15}, "spin_on_the_near_atoms_muB": 0.0, "shift_of_the_oxide's_bands_eV_by_distance_from_that_interface": {"4 Å": 0.02, "8 Å": 0.02, "11 Å": 0.02, "14 Å": 0.01, "18 Å": 0.01}}, "LAK": {"oxide_edges_nearest_the_defect_in_the_clean_stack_eV": {"valence": -2.86, "conduction": 1.42}, "bader_charges": {"N58": -1.77, "N52": -1.77, "N31": -1.74, "N59": -1.77, "N79": -1.72, "N51": -1.77}, "their_changes_from_the_clean_stack": {"N58": 0.15, "N52": 0.15, "N31": 0.12, "N59": 0.15, "N79": 0.12, "N51": 0.15}, "spin_on_the_near_atoms_muB": 0.0, "shift_of_the_oxide's_bands_eV_by_distance_from_that_interface": {"4 Å": 0.02, "8 Å": 0.02, "11 Å": 0.02, "14 Å": 0.02, "18 Å": 0.02}}, "r²SCAN": {"oxide_edges_nearest_the_defect_in_the_clean_stack_eV": {"valence": -2.76, "conduction": 1.39}, "bader_charges": {"N58": -1.71, "N52": -1.71, "N31": -1.68, "N59": -1.71, "N79": -1.66, "N51": -1.71}, "their_changes_from_the_clean_stack": {"N58": 0.14, "N52": 0.14, "N31": 0.12, "N59": 0.14, "N79": 0.12, "N51": 0.15}, "spin_on_the_near_atoms_muB": 0.0, "shift_of_the_oxide's_bands_eV_by_distance_from_that_interface": {"4 Å": 0.02, "8 Å": 0.02, "11 Å": 0.02, "14 Å": 0.02, "18 Å": 0.02}}, "PBEsol": {"oxide_edges_nearest_the_defect_in_the_clean_stack_eV": {"valence": -2.41, "conduction": 1.18}, "bader_charges": {"N58": -1.61, "N52": -1.61, "N31": -1.58, "N59": -1.61, "N79": -1.57, "N51": -1.61}, "their_changes_from_the_clean_stack": {"N58": 0.14, "N52": 0.14, "N31": 0.12, "N59": 0.14, "N79": 0.12, "N51": 0.14}, "spin_on_the_near_atoms_muB": 0.0, "shift_of_the_oxide's_bands_eV_by_distance_from_that_interface": {"4 Å": 0.02, "8 Å": 0.02, "11 Å": 0.02, "14 Å": 0.02, "18 Å": 0.02}}}, "run_times": ["search of the defect's forms with the learned potential PET-MAD (299 atoms): 189 s on 16 vCPUs (AMD EPYC).", "relaxation with r²SCAN, 2 runs (299 to 300 atoms): 106 to 739 s each on 16 vCPUs (AMD EPYC, Intel Xeon).", "single point with r²SCAN, 4 runs (299 to 300 atoms): 220 to 1,820 s each on 32 vCPUs (AMD EPYC, AMD EPYC 9755).", "relaxations with a learned potential, and not DFT (299 atoms): 10 s on one shared H100.", "single point with HSE06 (300 atoms): 459 s on one H200.", "run in the DFT code that needed a larger machine (299 atoms): 3,569 s on 60 vCPUs (AMD EPYC).", "single point with HSE06 (299 atoms): 256 s on one H100.", "single point with LAK, 2 runs (299 to 300 atoms): 577 to 1,955 s each on 32 vCPUs (AMD EPYC, AMD EPYC 9755).", "single point with PBEsol, 2 runs (299 to 300 atoms): 418 to 1,095 s each on 32 vCPUs (AMD EPYC, AMD EPYC 9755)."]}